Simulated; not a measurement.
{"formula": "EuO", "space_group": "Fm-3m", "property": "the elastic constants, and the bulk, shear and Young's moduli", "method": {"name": "small strains, starting from the crystal as relaxed in r²SCAN+D4", "program": "our DFT code", "run_in": "r²SCAN+D4", "as_run": ["Our DFT code strained the relaxed crystal, in r²SCAN+D4."], "in_general": "The cell is strained slightly along each independent direction, its atoms are relaxed, and the elastic constants are read from the stresses, in the ground state's own method and magnetic order. The moduli are Hill's means for a dense polycrystal at 0 K. They say how a perfect crystal gives at first, and nothing of when it yields or breaks. Our DFT code, VASP or ABINIT gives the forces and stresses, and our own scripts fit the constants to them. Outside our DFT code they also relax the atoms, and they correct VASP's stress for its cutoff.", "caveats": ["The ground state's runs didn't search the filling of the open d or f shell, so a state of lower energy, perhaps with a gap, may have been missed."]}, "notes": ["Our DFT code strained the relaxed crystal, in r²SCAN+D4."], "structure": {"cell": {"a": 5.034}, "sites": [["Eu", "4a", 0, 0, 0], ["O", "4b", 0.5, 0.5, 0.5]], "relaxed_in": "r²SCAN+D4", "starting_structure": "a measured one from the Crystallography Open Database"}, "values": {"bulk_modulus_in_GPa": 107, "shear_modulus_in_GPa": 67, "Young's_modulus_in_GPa": 166}, "notes_on_the_results": {"notes": ["Elastic constants in GPa (atoms relaxed under strains of about 2%): C₁₁ = 223, C₁₂ = 48.9, C₄₄ = 55.7.", "A polycrystal, by Hill's mean: bulk modulus 107 GPa, shear modulus 66.7 GPa, Young's modulus 166 GPa, Poisson's ratio 0.24.", "A scan of these strained cells with the program dftd4 found no sharp step in D4."]}, "run_times": {"this_calculation": ["Our DFT code, r²SCAN+D4 relaxation in a fixed cell for the elastic constants, 3 runs (2 atoms, 23×23×23 k-mesh, spin-polarised, 1 step): 9 to 78 s each on 16 vCPUs (Intel Xeon), summing to 2.0 min.", "dftd4, D4 dispersion coefficients under strain (2 atoms): 1 s on 4 vCPUs (Intel Xeon).", "Together these used 32 vCPU-minutes."]}}